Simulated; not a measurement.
{"formula": "Er5(BO3)2F9", "space_group": "C2/c", "property": "band gap", "method": {"name": "HSE06, without phonons or spin–orbit coupling", "program": "our DFT code"}, "notes": ["Real 4f levels can lie within the gap, and absorb light below it.", "The remaining notes are on the crystal's structure and ground state.", "Er is calculated as trivalent, with its 4f electrons held in the core, so their moment and levels are left out. Its PAW file is pslibrary's, regenerated with an added f projector that was set by agreement with VASP."], "values": {"band_gap_eV": 8.08, "gap_type": "direct", "valence_top_at": "Γ", "conduction_bottom_at": "Γ", "least_direct_gap_eV": 8.08}, "structure": {"cell": {"a": 20.184, "b": 5.994, "c": 8.162, "beta": 100.21}, "sites": [["Er", "4e", 0, 0.1097, 0.25], ["Er", "8f", 0.1098, 0.389, 0.906], ["Er", "8f", 0.1939, 0.1217, 0.3194], ["B", "8f", 0.1114, 0.0964, 0.5626], ["O", "8f", 0.0909, 0.2404, 0.4342], ["O", "8f", 0.0927, 0.1036, 0.7166], ["O", "8f", 0.1594, 0.0603, 0.0391], ["F", "4e", 0, 0.4864, 0.25], ["F", "8f", 0.0314, 0.182, 0.9859], ["F", "8f", 0.1321, 0.4267, 0.1852], ["F", "8f", 0.2108, 0.4251, 0.4812], ["F", "8f", 0.2251, 0.2213, 0.7869]], "relaxed_in": "r²SCAN", "starting_structure": "a calculated one from the Materials Project"}, "ground_state": {"method": "r²SCAN", "program": "our DFT code", "energy_above_hull_meV_per_atom": 15, "band_gap_eV": 6.88, "magnetic_order_without_4f_moments": "none"}, "notes_on_the_results": {"on_the_method": {"known_error": "In our tests on 19 crystals other than halides to which it gave over 6 eV, HSE06 missed the measured gap, mostly an edge of absorption, by 0.65 eV on average, and was usually too narrow."}}, "run_times": {"this_property": ["Our DFT code, HSE06 single point with band energies (44 atoms, 15 k-points, bands at 5 k-points): 9.0 min on 16 vCPUs (AMD EPYC)."]}}